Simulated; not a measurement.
{"formula": "Mn5(HAsO4)2(AsO4)2·4H2O", "space_group": "C2/c", "property": "effective masses", "method": {"name": "r²SCAN+U without spin–orbit coupling or phonons, as the bare bands' conductivity masses, averaged over each edge's carriers at 300 K", "program": "The DFT code and BoltzTraP2 26.3.1"}, "notes": ["A carrier's mass is the harmonic mean over directions.", "The distance to the next band is the least at one k-point, among the states within 0.1 eV of the edge.", "A density-of-states mass is that of one band with both spins which would hold as many carriers.", "The moments are held in their order, which a real crystal may have lost at 300 K. Another order, even of nearly the same energy, can halve or double a heavy mass.", "Values are capped at 50 mₑ. A heavier mass is only rough, and the interpolation's noise can make it far too light.", "These masses can depend strongly on the U, and with the same U two codes differed by a quarter in one of our tests. Real carriers in such a crystal may hop as small polarons, which are left out.", "Coordinates of k are in the reciprocal axes of the conventional cell.", "The remaining notes are on the crystal's structure and ground state.", "In our tests on oxides of divalent Mn or Ni, the gap in r²SCAN with a U was mostly too narrow, by up to 1.8 eV.", "r²SCAN+U can choose the wrong magnetic order, or give one to a crystal that really has none."], "caution": "Some of these results are doubtful; see the notes after them.", "structure": {"cell": {"a": 18.051, "b": 9.311, "c": 9.824, "beta": 96.2}, "sites": [["Mn", "4e", 0, 0.1035, 0.25], ["Mn", "8f", 0.174, 0.0296, 0.862], ["Mn", "8f", 0.1842, 0.4145, 0.8139], ["H", "8f", 0.0201, 0.2928, 0.0155], ["H", "8f", 0.0374, 0.4518, 0.8567], ["H", "8f", 0.0658, 0.4113, 0.2757], ["H", "8f", 0.2075, 0.3721, 0.525], ["H", "8f", 0.2339, 0.1499, 0.5829], ["As", "8f", 0.0838, 0.1835, 0.5876], ["As", "8f", 0.1595, 0.2614, 0.1251], ["O", "8f", 0.0107, 0.3038, 0.5765], ["O", "8f", 0.0685, 0.2712, 0.1569], ["O", "8f", 0.076, 0.0649, 0.713], ["O", "8f", 0.08, 0.4876, 0.3428], ["O", "8f", 0.0841, 0.1043, 0.4337], ["O", "8f", 0.1639, 0.2381, 0.9541], ["O", "8f", 0.1629, 0.2753, 0.6344], ["O", "8f", 0.2017, 0.1213, 0.2102], ["O", "8f", 0.2061, 0.4114, 0.177], ["O", "8f", 0.2435, 0.4227, 0.4721]], "relaxed_in": "r²SCAN+U (U = 1.7 eV on Mn)", "starting_structure": "a calculated one from the Materials Project"}, "values": {"electron_mass_mₑ": 0.44, "electron_masses_by_direction_mₑ": {"at 3° from the normal to the bc plane": 0.42, "at 3° from c": 0.44, "along b": 0.45}, "electron_density_of_states_mass_mₑ": 0.28, "effective_density_of_conduction_states_at_300_K_per_cm3": 3.7e+18, "conduction_bottom_at": "Γ", "distance_to_the_next_conduction_band_of_its_spin_eV": 1.38, "distance_to_the_conduction_bottom_of_the_other_spin_eV": 0.08, "hole_mass_mₑ": "over 50", "hole_masses_by_direction_mₑ": {"at 17° from a": 46, "along b": "over 50", "at 17° from the normal to the ab plane": "over 50"}, "hole_density_of_states_mass_mₑ": 13, "effective_density_of_valence_states_at_300_K_per_cm3": 1.2e+21, "valence_top_at": "zone-boundary point k = (1, 0, 0)", "distance_to_the_next_valence_band_of_its_spin_eV": 0.0, "distance_to_the_valence_top_of_the_other_spin_eV": 0.35}, "ground_state": {"method": "r²SCAN+U", "program": "dft", "energy_above_hull_meV_per_atom": 0, "magnetic_order": "ferrimagnetic"}, "notes_on_the_results": {"notes": ["Holes, whose edge lies at the zone-boundary point k = (1, 0, 0): 46.5 mₑ at 17° from a, 51 along b and 62 at 17° from the normal to the ab plane, with a harmonic mean of 53. Their density-of-states mass, that of one band with both spins which would hold as many carriers as all their valleys do, is 12.8 mₑ. At the edge's own wavevector, the next band of its spin lies 0.04 eV lower. Among the states within 0.1 eV of the edge, that vertical distance falls to zero. The other spin's edge lies about 0.35 eV lower.", "The remaining notes are on the crystal's structure and ground state.", "In rougher runs, whose k-points may differ, another magnetic order lies only 1.9 meV per Mn above the one that is given, and has a gap in r²SCAN+U that is about 0.4 eV narrower."], "on_the_method": {"known_error": "We have no test on magnets or on bands as narrow as its holes', whose masses depend strongly on the functional and the U, and whose real carriers often hop as small polarons."}}, "run_times": {"this_property": ["r²SCAN+U single point with band energies, 8 runs (78 atoms, 48 k-points, spin-polarised): from 28 s (bands at 5 k-points) to 4.0 min (bands at 160 k-points) on 16 vCPUs (AMD EPYC), summing to 19 min.", "BoltzTraP2, band interpolation and Boltzmann transport (78 atoms, 16 bands, 277 irreducible k-points): 12 s on 4 vCPUs (AMD EPYC).", "Together these used 5.2 vCPU-hours."]}}